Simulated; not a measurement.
{"formula": "Ta", "space_group": "Im-3m", "property": "relaxed structure and ground state", "method": {"name": "AM05", "program": "VASP 6.6.1", "in_general": "The crystal is relaxed with density functional theory in VASP, a plane-wave PAW code, using AM05, a GGA functional, with spin. DFT starts from a learned potential's guess (PET-MAD or PET-OMat) where that lies near the starting structure, and from the starting structure too where the guess goes far. A few collinear magnetic orders are tried wherever a moment survives, and the relaxation keeps the starting symmetry unless such an order lowers it. All this is at 0 K, for perfectly ordered crystals, without zero-point energy, spin–orbit coupling, a Hubbard U or long-range dispersion forces. VASP gives the energies, forces and stresses, and our own optimiser moves the atoms and the cell, with the stress corrected for the finite cutoff."}, "values": {"volume_Å3_per_atom": 17.6, "density_g_per_cm3": 17.08, "formation_energy_eV_per_atom": 0.0, "band_gap_eV": 0.0, "magnetic_order": "none"}, "structure": {"cell": {"a": 3.277}, "sites": [["Ta", "2a", 0, 0, 0]], "relaxed_in": "AM05", "starting_structure": "a measured one from the Crystallography Open Database", "before_relaxation": {"space_group": "Im-3m", "cell": {"a": 3.303}, "sites": [["Ta", "2a", 0, 0, 0]]}}, "measured": ["Measured at an unlisted temperature: a = 3.303 Å (Mueller, Scripta Metallurgica, 1977; COD 1541266). The relaxed volume is 2.3% smaller."], "notes_on_the_results": {"notes": ["Relaxed Ta: space group Im-3m, 1 atom in the primitive cell, 17.60 Å³ per atom, 17.08 g/cm³", "Neighbours: Ta has 14 Ta (8 at 2.84 and 6 at 3.28 Å).", "Formation energy: 0.000 eV per atom, from bcc Ta (space group Im-3m).", "Magnetism: no moments. No lower state came from starting with parallel or opposed spins.", "Band gap (AM05): none, so it is a metal. The density of states at the Fermi level, averaged over about 0.1 eV, is 1.27 per eV per atom."]}, "run_times": {"this_calculation": ["VASP, AM05 single point, 6 runs (light settings): from 8 s (1 atom, 13×13×13 k-mesh) to 20 s (2 atoms, 1,024 k-points, spin-polarised) on 16 vCPUs (AMD EPYC), summing to 73 s.", "The learned potential PET-OMat, finite-difference Hessian to precondition DFT's relaxation, 2 runs (1 atom): 10 to 12 s each on 4 vCPUs (AMD EPYC).", "VASP, AM05 relaxation, 2 runs (1 atom, 3 steps): 28 s (14×14×14 k-mesh) and 37 s (19×19×19 k-mesh) on 16 vCPUs (AMD EPYC).", "VASP, AM05 single point with band energies (1 atom, 14×14×14 k-mesh, bands at 232 k-points): 13 s on 16 vCPUs (Intel Xeon).", "Together these used 42 vCPU-minutes."]}}